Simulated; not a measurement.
{"formula": "Na6OsO6(O2)", "space_group": "P-1", "property": "band gap", "method": {"name": "HSE06, without phonons or spin–orbit coupling, but for the values that name the coupling", "program": "dft", "known_error": "In our tests on 13 compounds of Ru, Rh or Os without moments, to which it gave under 2.3 eV, HSE06's gap was always wider than the measured one, by 0.35 eV on average."}, "notes": ["The change that spin–orbit coupling makes to the gap is from HSE06 made self-consistent with it.", "Coordinates of k are in the reciprocal axes of the conventional cell."], "structure": {"cell": {"a": 5.613, "b": 5.634, "c": 6.155, "alpha": 103.95, "beta": 90.3, "gamma": 101.62}, "sites": [["Na", "2i", 0.1293, 0.3003, 0.5544], ["Na", "2i", 0.2823, 0.5836, 0.1065], ["Na", "2i", 0.4636, 0.8478, 0.7334], ["Os", "1a", 0, 0, 0], ["O", "2i", 0.0671, 0.7017, 0.826], ["O", "2i", 0.1348, 0.9416, 0.2546], ["O", "2i", 0.3039, 0.1714, 0.9452], ["O", "2i", 0.4571, 0.5528, 0.4135]], "relaxed_in": "r²SCAN", "starting_structure": "a calculated one from the Alexandria database"}, "values": {"band_gap_eV": 0.72, "gap_type": "indirect, but nearly direct", "valence_top_at": "zone-boundary point k = (0, 0.5, 0)", "conduction_bottom_at": "zone-boundary point k = (0, 0, 0.5)", "least_direct_gap_eV": 0.74, "least_direct_gap_at": "zone-boundary point k = (0, 0.5, 0)", "band_gap_with_spin_orbit_eV": 0.65, "least_direct_gap_with_spin_orbit_eV": 0.66}, "ground_state": {"method": "r²SCAN", "program": "dft", "energy_above_hull_meV_per_atom": 12, "band_gap_eV": 0.25, "band_gap_with_spin_orbit_eV": 0.22, "magnetic_order": "none"}, "notes_on_the_results": {"notes": ["The coupling changes the ground state's gap by at most a third, and on average narrows its direct gaps by under a third of the least one, so the bands are taken not to be inverted by it.", "The remaining notes are on the crystal's structure and ground state.", "The crystal's relaxation began in space group R-3 with 15 atoms in the primitive cell, and didn't keep that symmetry."]}, "run_times": {"this_property": ["HSE06 single point with band energies, 6 runs (15 atoms): from 50 s (36 k-points, bands at 7 k-points) to 80 s (75 k-points, bands at 8 k-points) on 16 vCPUs (Intel Xeon), summing to 6.3 min.", "HSE06 single point, 3 runs (15 atoms): from 76 s (36 k-points) to 7.5 min (100 k-points) on 16 vCPUs (Intel Xeon), summing to 11 min.", "HSE06+SOC single point with band energies, 2 runs (15 atoms, 75 k-points): 3.9 min (bands at 7 k-points) and 5.0 min (bands at 2 k-points) on 32 vCPUs (Intel Xeon).", "Together these used 9.3 vCPU-hours."]}}